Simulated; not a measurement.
{"formula": "Mn3TiSe6", "space_group": "R3", "property": "relaxed structure and formation energy", "method": {"name": "r²SCAN", "program": "dft", "known_error": "On magnetic metals in our tests, it missed measured formation enthalpies by 0.08 eV per atom and volumes by 2% on average. Its competing phases and elements may have used one too. Put on one zero, their energies agreed within 0.13 meV per atom in nine of ten, but about one magnetic run in fifty ended in another state."}, "notes": ["A learned potential took the relaxation's first steps, and DFT finished it. No distortion of lower symmetry was looked for, except any that an order of spins or orbitals brings, so the crystal may be unstable against one.", "The hull is built from a list of measured and predicted phases of these elements, in the same method. Most of those were relaxed by a learned potential and then loosely by DFT, which in a few left the potential's cell as it was.", "In our tests the cohesive energies of 22 transition metals missed by 0.4 eV per atom on average, and a compound carries its elements' errors in proportion.", "The states at the Fermi level are averaged over about 0.1 eV.", "A label such as Mn1 counts that element's sites, in the structure's order.", "Our list of phases has no other structure of this formula, so none was compared.", "Without a U, r²SCAN can turn an insulating sulfide or selenide with moments into a metal, as r²SCAN did GaV₄S₈ in our tests, though most such metals had no gap in HSE06 either.", "r²SCAN can give a metal moments that are too large, or that the real one lacks, and can choose the wrong order."], "caution": "Some of these results are doubtful; see the notes after them.", "structure": {"cell": {"a": 6.489, "c": 17.571}, "sites": [["Mn", "3a", 0, 0, 0], ["Mn", "3a", 0, 0, 0.1875], ["Mn", "3a", 0, 0, 0.4962], ["Ti", "3a", 0, 0, 0.6834], ["Se", "9b", 0.0078, 0.6913, 0.5917], ["Se", "9b", 0.0199, 0.3466, 0.7574]], "relaxed_in": "r²SCAN", "before_relaxation": {"source": "a calculated one from the Alexandria database", "space_group": "R3", "cell": {"a": 6.489, "c": 17.487}, "sites": [["Mn", "3a", 0, 0, 0], ["Mn", "3a", 0, 0, 0.1854], ["Mn", "3a", 0, 0, 0.4976], ["Ti", "3a", 0, 0, 0.6827], ["Se", "9b", 0.0068, 0.6878, 0.5905], ["Se", "9b", 0.0177, 0.3484, 0.7573]]}}, "values": {"formation_energy_eV_per_atom": -0.904, "energy_above_hull_meV_per_atom": 64, "cohesive_energy_eV_per_atom": 3.86, "band_gap_eV": 0.0, "states_at_fermi_level_per_eV_per_atom": 0.35, "unenhanced_sommerfeld_coefficient_mJ_per_K2_per_mol_of_atoms": 0.83, "density_g_per_cm3": 5.34, "volume_Å3_per_atom": 21.36, "magnetic_order": "ferromagnetic", "kind_of_order_is_decided_in_this_method": true, "net_moment_μB_per_formula_unit": 13.0, "dimensions_of_bonding": 3, "is_polar": true, "nearest_neighbours_Å": {"Ti–Se": 2.54, "Mn–Se": 2.56}, "neighbours": {"Mn1": "6 Se (3 at 2.56 and 3 at 2.60 Å) [MnSe₆ octahedron, angles 86 to 96°]", "Mn2": "6 Se (3 at 2.59 and 3 at 2.67 Å) [MnSe₆ octahedron, angles 84 to 99°]", "Mn3": "6 Se (3 at 2.58 and 3 at 2.63 Å) [MnSe₆ octahedron, angles 84 to 98°]", "Ti": "6 Se (3 at 2.54 and 3 at 2.59 Å) [TiSe₆ octahedron, angles 85 to 96°]", "Se1": "3 Mn (1 at 2.56, 1 at 2.59 and 1 at 2.63 Å) and 1 Ti at 2.59 Å", "Se2": "1 Ti at 2.54 Å and 3 Mn (1 at 2.58, 1 at 2.60 and 1 at 2.67 Å)"}, "shortest_distances_of_other_pairs_Å": {"Mn–Ti": 3.29, "Mn–Mn": 3.29}, "lowest_mixture_of_other_formulas": [{"formula": "MnSe", "space_group": "F-43m", "share_of_atoms": 0.4, "formation_energy_eV_per_atom": -0.94, "structure_is_from": "the Materials Project"}, {"formula": "TiSe2", "space_group": "P-3m1", "share_of_atoms": 0.3, "formation_energy_eV_per_atom": -1.297, "structure_is_from": "the Materials Project"}, {"formula": "MnSe2", "space_group": "P-3m1", "share_of_atoms": 0.3, "formation_energy_eV_per_atom": -0.675, "structure_is_by_analogy": true}], "energy_above_that_mixture_meV_per_atom": 64}, "notes_on_the_results": {"notes": ["Through its 6 Se, Mn1 shares a face with 1 Mn, edges with 3 Ti, and corners with 9 Mn (Mn–Se–Mn 124 to 135°). Through its 6 Se, Mn2 shares a face with 1 Mn, edges with 3 Mn, and corners with 3 Mn (Mn–Se–Mn 124°) and 6 Ti. Through its 6 Se, Mn3 shares a face with 1 Ti, edges with 3 Mn, and corners with 6 Mn (Mn–Se–Mn 131 to 135°) and 3 Ti. Through its 6 Se, Ti shares a face with 1 Mn, edges with 3 Mn, and corners with 9 Mn.", "The formation energy is relative to antiferromagnetic δ-Mn (lower in r²SCAN than its usual form), ω-Ti (lower in r²SCAN than its usual form) and trigonal Se.", "The MnSe in the mixture lies 40 meV per atom below its usual form, which is in space group Fm-3m (COD 1541251).", "The MnSe₂ in the mixture lies 46 meV per atom below a measured form, which is in space group Pa-3 (COD 1010097).", "The Mn and Ti ions lie on a symmetry axis and, by a rough count from the net moment, may have their d level partly filled, and no run started from a Jahn–Teller distortion that alternates from ion to ion. So r²SCAN could have missed a gap that needs such a distortion, or an order of the orbitals or charges."]}, "run_times": {"relaxation_and_ground_state": ["The learned potential PET-OMat, first guess at the structure, which DFT may not use (10 atoms): 9 s on 4 vCPUs (AMD EPYC).", "r²SCAN single point (10 atoms, 4×4×4 k-mesh, spin-polarised): 18 s on 4 vCPUs (Intel Xeon).", "r²SCAN single point, 34 runs (spin-polarised): from 12 s (10 atoms, 6×6×6 k-mesh, light settings) to 46 s (20 atoms, 256 k-points) on 16 vCPUs (AMD EPYC), summing to 15 min.", "r²SCAN relaxation, 3 runs (spin-polarised): from 30 s (10 atoms, 6×6×6 k-mesh, 6 steps) to 87 s (20 atoms, 108 k-points, 7 steps) on 16 vCPUs (AMD EPYC), summing to 3.2 min.", "r²SCAN single point (10 atoms, 6×6×6 k-mesh, spin-polarised, light settings): 24 s on 16 vCPUs (AMD EPYC).", "r²SCAN single point with band energies, 3 runs (10 atoms, 432 k-points, spin-polarised): from 29 s (bands at 15 k-points) to 53 s (bands at 172 k-points) on 16 vCPUs (AMD EPYC), summing to 1.9 min.", "Together these used 5.6 vCPU-hours."]}}